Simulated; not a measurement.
{"formula": "CdZnO2", "space_group": "Pna2_1", "property": "point defect", "of": {"defect": "In on Cd's site"}, "method": {"name": "r²SCAN supercell at one k-point, searched from several starting structures in PBEsol, corrected for its size, and set against HSE06's band edges", "program": "VASP 6.6.1, with our DFT code for the band edges and the permittivity, and pydefect 0.10.1 for the correction"}, "notes": ["O₂ is taken as no richer than at 1000 K and 1 bar, and all else is at 0 K.", "Only the nearest neighbours are listed, so longer bonds may be left out.", "The remaining notes are on the crystal's structure and ground state.", "The gap of an oxide of Zn, Cd, In or tetravalent Sn in r²SCAN is often half the real one."], "caution": "Some of these results are doubtful; see the notes after them.", "structure": {"cell": {"a": 5.896, "b": 6.891, "c": 5.452}, "sites": [["Cd", "4a", 0.0898, 0.1229, 0], ["Zn", "4a", 0.0765, 0.6266, 0.0028], ["O", "4a", 0.0614, 0.6076, 0.3634], ["O", "4a", 0.1004, 0.1423, 0.4069]], "relaxed_in": "r²SCAN", "starting_structure": "a calculated one from the Alexandria database"}, "values": {"host_band_gap_eV": 1.6, "stable_charges": [1, 0], "transition_levels": [{"charges": "+1/0", "above_valence_band_eV": 1.58, "below_conduction_band_eV": 0.02, "kind": "shallow donor"}], "formation_energy_with_fermi_level_at_valence_band_top_eV": {"+1": -1.96, "0": -0.38}, "formation_energy_with_fermi_level_in_mid_gap_eV": -1.16, "growth_for_these_energies": {"favours_the_defect": "most", "chemical_potentials_from_elements_at_0_K_eV": {"In": -0.92, "Cd": 0.0}, "in_equilibrium_with": ["the phases into which the crystal would decompose, in its place", "elemental Cd", "solid CdO from the Materials Project", "solid CdIn₂O₄ from the Materials Project"]}}, "ground_state": {"method": "r²SCAN", "program": "our DFT code", "energy_above_hull_meV_per_atom": 41, "magnetic_order": "none"}, "notes_on_the_results": {"notes": ["Its formation energy is below zero at every Fermi level, so either the crystal takes up this defect in bulk, or a competing phase that would limit it isn't listed.", "Charges from +1 to −1 were calculated, in a supercell of 64 atoms whose images lie 10.6 Å apart. There, at one mean-value k-point, away from Γ, VASP relaxed ten defect structures with PBEsol, and then, with r²SCAN, the best at each charge that the defect held. A relaxation stops, often at its first step in the second functional, once it is predicted to gain under 4 meV more in the first or 8 meV in the second, and that gain is counted. One that runs out of steps may have up to 50 meV left. The size correction (after Kumagai and Oba) uses a static permittivity of 10.1 to 11.1 by axis, from our DFT code's perturbation theory with r²SCAN. That functional gives this crystal a direct gap of only 0.48 eV, so the permittivity is a rough one, from a coarse k-mesh that avoids the points of high symmetry.", "Aligned by the mean electrostatic potential, HSE06's valence-band top lies 0.81 eV below r²SCAN's, and its conduction-band bottom 0.32 eV above r²SCAN's, whose gap is 0.47 eV with the supercell's settings. Unless it is said below, a deep level stays put while those edges move, so its depth changes by that edge's shift.", "The level (+1/0) is shallow: no deeper state of its electron was found by a search that began in PBEsol, and a hydrogen-like model with a calculated band mass of 0.13 free-electron masses binds it by roughly 0.017 eV.", "At a charge of +1, it has 4 O at 2.08 to 2.10 Å, where Cd had 4 O at 2.19 to 2.22 Å.", "These energies put the crystal 41 meV per atom above its competing phases of other formulas, so it is taken as level with them, which narrows the chemical potentials' range or fixes them.", "At a charge of −1 the extra electrons spread widely from each of the search's usual starting structures that settled in PBEsol, whose conduction band lies too low. So four distorted starting structures were relaxed again at a k-point where that band lies 0.91 eV higher. None gave a settled structure with those electrons localised in the gap. A DX centre isn't ruled out.", "The remaining notes are on the crystal's structure and ground state.", "Learned potentials relaxed some other structures of this formula and put them higher, and DFT didn't calculate them, so one may still be lower."], "on_the_method": {"known_error": "Twenty donors' levels were 0.15 eV from measured ones on average, but the seven deeper than 0.1 eV were 0.4 off and the worst 1.4; formation energies were 0.5 eV off for Schottky and Frenkel pairs, nearly all in halides, and a like calculation of neutral oxygen vacancies was 0.8 eV off."}}, "run_times": {"this_property": ["Our DFT code, r²SCAN single point (16 atoms, 48 k-points): 11 s on 4 vCPUs (AMD EPYC).", "Our DFT code, HSE06 single point (16 atoms, 90 k-points): 1.8 min on 16 vCPUs (AMD EPYC).", "Our DFT code, r²SCAN single point with band energies (16 atoms, 108 k-points, bands at 4 k-points): 20 s on 4 vCPUs (AMD EPYC).", "Our DFT code, r²SCAN DFPT permittivity and Born charges with their ground state (16 atoms, 32 k-points): 2.6 min on 16 vCPUs (AMD EPYC).", "Our DFT code, r²SCAN DFPT Γ-point phonons with their ground state (16 atoms, 32 k-points): 14 min on 16 vCPUs (AMD EPYC).", "pydefect, finite-size charge corrections, 9 runs: 2 s each on 4 vCPUs, summing to 18 s.", "Its runs, timed or not, include those on the perfect crystal, and any on an element, but not those behind its hull of competing phases."]}}